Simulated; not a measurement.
{"formula": "EuTiO3", "space_group": "Pm-3m", "property": "the elastic constants, and the bulk, shear and Young's moduli", "method": {"name": "small strains, starting from the crystal as relaxed in PBE", "program": "our DFT code", "run_in": "PBE", "as_run": ["Our DFT code strained the relaxed crystal, in PBE."], "in_general": "The cell is strained slightly along each independent direction, its atoms are relaxed, and the elastic constants are read from the stresses, in the ground state's own method and magnetic order. The moduli are Hill's means for a dense polycrystal at 0 K. They say how a perfect crystal gives at first, and nothing of when it yields or breaks. Our DFT code, VASP or ABINIT gives the forces and stresses, and our own scripts fit the constants to them. Outside our DFT code they also relax the atoms, and they correct VASP's stress for its cutoff.", "caveats": ["The ground state's runs didn't search the filling of the open d or f shell, so a state of lower energy, perhaps with a gap, may have been missed."]}, "notes": ["Our DFT code strained the relaxed crystal, in PBE."], "values": {"bulk_modulus_in_GPa": 177, "shear_modulus_in_GPa": 100, "Young's_modulus_in_GPa": 252}, "structure": {"cell": {"a": 3.926}, "sites": [["Eu", "1a", 0, 0, 0], ["Ti", "1b", 0.5, 0.5, 0.5], ["O", "3c", 0, 0.5, 0.5]], "relaxed_in": "PBE", "starting_structure": "a measured one from the Crystallography Open Database"}, "notes_on_the_results": {"notes": ["Elastic constants in GPa (atoms relaxed under strains of about 2%): C₁₁ = 326, C₁₂ = 102, C₄₄ = 92.5.", "A polycrystal, by Hill's mean: bulk modulus 177 GPa, shear modulus 99.9 GPa, Young's modulus 252 GPa, Poisson's ratio 0.26."]}, "run_times": {"this_calculation": ["Our DFT code, PBE relaxation in a fixed cell for the elastic constants, 3 runs (10 atoms, 12×12×12 k-mesh, spin-polarised, 1 step): 9 to 48 s each on 16 vCPUs, summing to 80 s."]}}